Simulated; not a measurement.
{"step": "cyclo[CH(SiI)CHCHCHCH]* → cyclo[CH(Si)CHCHCHCH]* + I*", "face": "IrSi(011)", "about": "Part of a network of reactions for the thermal atomic layer deposition of IrSi on itself. The slab was cut from the crystal at rev-vdW-DF2's lattice (a = 5.556, b = 3.295, c = 6.265 Å), and is 7.4 Å thick, with its lowest 50% of atoms held and Si outermost. In rev-vdW-DF2 it had the lowest surface energy, by only 1 to 3%, of 38 endings of 9 low-index faces that aren't polar, each in its smallest cell, at chemical potentials midway between those of the film's equilibria with its two neighbouring solids. In rev-vdW-DF2's tests of this slab with Cl, CO and an adatom, a finer k-mesh than the energies' moved an energy of adsorption by up to 0.03 eV (1.6%), and more held layers by 0.07 eV (4.1%), where the percentages are of those energies' mean size.", "method": "Plane-wave PAW DFT in our DFT code. rev-vdW-DF2 made the structures and vibrations, from starts that learned potentials proposed, and r²SCAN+rVV10, optB88-vdW and RPBE are single points on those structures. optB88-vdW is close kin to rev-vdW-DF2, so their agreement shows little, and RPBE has no dispersion, so it binds large fragments too weakly. A star marks what is adsorbed. Each fragment is alone in its cell on a clean face, where a film that grows is crowded and rough. Energies are electronic, with no zero-point energy unless they say so. The slab is Ir48Si48, with its lowest 48 atoms held, in a cell of 1.57 nm² by 25 Å, with a dipole correction. Its k-mesh is 2×2 shifted for structures and 2×2 shifted for energies, which are extrapolated from a Gaussian smearing of 0.2 eV. Each energy had a search for lower electronic states. rev-vdW-DF2's also tested for a magnet, and the other methods have spin only where it found one. Wavenumbers are with the slab held still, so by the reduced mass the stretch of a bond to one of its atoms is too low, by up to about half where that atom is much the lighter. Reactants and products are each at their lowest found, and apart, from runs that aren't among those timed here. Atoms count as bonded within 1.22 times the sum of their covalent radii plus 0.1 Å, and hollows of different stacking aren't told apart.", "search": "The learned potential PET-MAD began 18 scans and 40 guesses with the bonds half made, and refined the lowest, which it also tried at 24 other places. Another learned potential climbed from 32 copies of the lowest tops. DFT tried 4 of the lowest paths, and a lower one may exist. Moves between sites and conformers are taken to be faster than the step. One calculator jumped between all these structures, which is the likely cause of any warning on its trajectory's energy.", "known_errors": ["Against 15 barriers of small molecules on Ru, Rh, Ir and NiAl, derived from measurements (three are those of functionals that match molecular beams, one of them RPBE), the mean absolute error was 0.41 eV (46% of the mean size) in rev-vdW-DF2, 0.50 (55%) in r²SCAN+rVV10, 0.35 (39%) in optB88-vdW and 0.16 (18%) in RPBE. On average rev-vdW-DF2 put the 7 from the gas 0.56 eV (77%) too low, the 5 splittings on the surface 0.29 eV (31%) too low and the 3 recombinations 0.28 eV (22%) too high. In rev-vdW-DF2, 29 differences between them of over 0.2 eV (0.87 on average) were 58% off, and 86% had the right sign. So rev-vdW-DF2 missed our pass mark (0.2 eV and 25%, with differences under 50% off and 85% right in sign). RPBE met it. Trends between faces are barely tested. No measured case had a halogen, a precursor or a large ligand, or was on Mo or a silicide.", "A random 162 steps were searched again on PET-MAD alone, about three times as hard and from another seed. In rev-vdW-DF2 its top was over 0.1 eV lower (about 14% of a typical barrier) in 24, and that much higher in 11. Only 10 of the lower ones were converged saddles that lead to the products, and those were at most 0.5 eV lower.", "As a test of the program alone, VASP made r²SCAN+rVV10 single points on the same structures for 1099 steps of smaller fragments without spin. Its barriers differed from our DFT code's by a mean 0.004 eV (0.6% of their mean size), and by at most 0.03."], "outcome": "The top is a saddle that was converged on DFT's forces, with a negative curvature along its mode. DFT relaxations from its two sides gave the structures before and after it. Those could stop at 0.05 eV/Å, so either may be a shelf and no true minimum.", "top_above_the_reactants_eV": {"rev-vdW-DF2": 0.61, "r²SCAN+rVV10": 0.95, "optB88-vdW": 0.38, "RPBE": 0.35, "range": "0.60 eV, 105% of their mean size (0.57 eV without RPBE)"}, "reaction_energy_eV": {"rev-vdW-DF2": 0.22, "r²SCAN+rVV10": 0.41, "optB88-vdW": 0.01, "RPBE": -0.24, "range": "0.65 eV, 295% of their mean size (0.40 eV without RPBE)", "signs": "differ, but only by RPBE's"}, "rates": {"about": "By transition-state theory, at kT/h over the highest in free energy of the top and the two sides, with no tunnelling, diffusion or count of equivalent paths. Where two fragments meet, a constant is per site, and is to be multiplied by both coverages. The adsorbate's atoms vibrate harmonically on a rigid slab, with imaginary modes and those under 50 cm⁻¹ raised to that, which understates the entropy of what is loosely bound.", "°C": [200, 300, 400], "forward": {"rev-vdW-DF2_zero_point_change_to_the_top_eV": -0.03, "rev-vdW-DF2_prefactor_over_the_top_at_300_°C_per_s": "6.2e+12", "log10_rate_constant_per_s": {"rev-vdW-DF2": [6.5, 7.7, 8.5], "r²SCAN+rVV10": [3.0, 4.7, 6.0], "optB88-vdW": [9.0, 9.7, 10.2], "RPBE": [9.3, 10.0, 10.4], "range": [6.3, 5.3, 4.4], "range_without_RPBE": [6.0, 5.0, 4.2]}}, "backward": {"rev-vdW-DF2_zero_point_change_to_the_top_eV": -0.01, "rev-vdW-DF2_prefactor_over_the_top_at_300_°C_per_s": "1.9e+12", "log10_rate_constant_per_s": {"rev-vdW-DF2": [8.1, 8.9, 9.4], "r²SCAN+rVV10": [6.6, 7.6, 8.3], "optB88-vdW": [8.4, 9.1, 9.6], "RPBE": [6.0, 7.1, 7.9], "range": [2.4, 2.0, 1.7], "range_without_RPBE": [1.8, 1.5, 1.3]}}}, "in_rev-vdW-DF2": {"apart": {"cyclo[CH(SiI)CHCHCHCH]*": "I to 1 Si; Si to 2 Ir; C to 1 Ir (×3); C to 1 Si", "I*": "I to 1 Si", "cyclo[CH(Si)CHCHCHCH]*": "Si to 3 Ir and 2 Si; C to 1 Si (×2)"}, "along_the_path": {"before": {"eV_against_the_top_on_the_structures_mesh": -0.48, "parting_I1–Si2_Å": 2.96, "bonded": "I to 1 Si; Si to 3 Ir and 2 Si; C to 1 Si (×2)"}, "top": {"eV_against_the_top_on_the_structures_mesh": 0.0, "parting_I1–Si2_Å": 5.42, "bonded": "I to 1 Ir; Si to 3 Ir and 2 Si; C to 1 Si (×2)"}, "after": {"eV_against_the_top_on_the_structures_mesh": -0.33, "parting_I1–Si2_Å": 5.97, "bonded": "I to 2 Ir and 1 Si; Si to 3 Ir and 2 Si; C to 1 Si (×2)"}}, "at_the_top": {"bonds_to_the_slab_Å": {"I1–Ir(s)": [2.82], "Si2–Ir(s)": [2.33, 2.54, 2.62], "Si2–Si(s)": [2.77, 2.8], "C5–Si(s)": [1.97], "C11–Si(s)": [1.96]}, "own_bonds_Å": {"Si2–C3": 1.96, "C3–C5": 1.56, "C5–C7": 1.5, "C7–C9": 1.35, "C3–C11": 1.56, "C9–C11": 1.5}, "bader_charge_e": -0.61, "bader_charges_e": {"I1": -0.24, "Si2": 1.25, "C3": -0.56, "C5": -0.55, "C7": -0.06, "C9": -0.05, "C11": -0.57}, "work_function_eV": {"clean": 4.95, "with_it": 4.71}, "d_band_centre_of_the_bonded_atoms_when_clean_eV": -2.11, "largest_move_of_a_slab_atom_Å": 0.28, "wavenumbers_cm-1": "34i 31 98 100 132 192 201 267 305 337 367 453 610 656 714 734 755 827 893 910 958 981 993 1016 1074 1090 1145 1215 1221 1304 1534 2943 2972 2984 3081 3103", "structure_Å": "I1 0.00 0.00 1.95; Si2 -4.36 3.03 0.88; C3 -5.75 3.04 2.27; H4 -5.31 2.94 3.28; C5 -6.92 2.03 2.09; H6 -6.79 1.11 2.69; C7 -8.13 2.85 2.43; H8 -9.12 2.41 2.55; C9 -7.86 4.17 2.41; H10 -8.60 4.96 2.53; C11 -6.42 4.45 2.12; H12 -5.95 5.21 2.77; Ir(s) -0.86 -0.16 -0.73; Si(s) -3.21 3.13 -1.64; Ir(s) -5.58 2.68 -1.08; Ir(s) -3.49 0.93 -0.42; Ir(s) -3.91 5.17 -0.42; Si(s) -6.26 4.99 0.25; Si(s) -7.34 1.59 0.22"}}, "run_times": ["a search for a fragment's poses with the learned potential PET-MAD (108 atoms): 697 s on 16 vCPUs (Intel Xeon).", "a search for a step's saddles with the learned potential PET-MAD (108 atoms): 1,245 s on 16 vCPUs (Intel Xeon).", "rev-vdW-DF2 search for a saddle and its ends in our DFT code, with the learned potential PET-MAD choosing the steps, 2 runs (108 atoms): 469 to 1,434 s each on 16 vCPUs (AMD EPYC).", "rev-vdW-DF2 relaxation of a slab in our DFT code (96 atoms): 55 s on 16 vCPUs (AMD EPYC).", "rev-vdW-DF2 single point on a slab in our DFT code, with a search for lower electronic states, 3 runs (96 to 108 atoms): 29 to 701 s each on 16 vCPUs (AMD EPYC, Intel Xeon).", "r²SCAN+rVV10 single point on a slab in our DFT code, with a search for lower electronic states, 2 runs (96 to 108 atoms): 116 to 146 s each on 16 vCPUs (AMD EPYC).", "optB88-vdW single point on a slab in our DFT code, with a search for lower electronic states, 2 runs (96 to 108 atoms): 31 to 52 s each on 16 vCPUs (AMD EPYC, Intel Xeon).", "RPBE single point on a slab in our DFT code, with a search for lower electronic states, 2 runs (96 to 108 atoms): 21 to 37 s each on 16 vCPUs (AMD EPYC).", "searches for saddles and their ends with a learned potential, and not DFT (108 atoms): 22 s on one shared H100.", "rev-vdW-DF2 force constants of an adsorbate by finite differences in our DFT code, 2 runs (108 atoms): 979 to 1,056 s each on 16 vCPUs (AMD EPYC, Intel Xeon)."]}